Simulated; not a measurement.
{"material": "Ta₂B on InGaAs₂(110)", "family": "metallic compounds on III–V and II–VI semiconductors", "design": {"semiconductor": "InGaAs2", "face": "(110)", "contact": "Ta2B"}, "name": "Ta₂B on InGaAs₂(110)", "semiconductor": "InGaAs2", "semiconductor_face": "(110)", "contact": "Ta2B", "contact_structure": "relaxed from COD 1511330", "contact_space_group": "I4/mcm", "spin": "none, so any magnetic order is left out", "terminating_element": null, "segregated_element": null, "method": "Periodic cells of alternating semiconductor and contact, each with two interfaces and its own orientation of the contact, which takes the strain. The learned potential PET-MAD chose each cell's endings and arrangement. Our DFT code then relaxed all but the semiconductor's middle in r²SCAN (PAW, 480 eV). A barrier joins r²SCAN's Fermi level to the bulk's HSE06 band edges through the electrostatic potential in that middle, with spin–orbit coupling in the valence edge. It and the interface energy are means of the cell's two interfaces. The interface energy is against the bulk semiconductor and the strained contact, whose strain energy is the learned potential's, at the chemical potentials given, and against the pure element for any added atoms. A relaxation has settled once its forces are under 0.12 eV/Å and the next step promises under 0.03 eV, or once they are under 0.35 eV/Å and two steps have gained under 0.03 eV.", "check_against_measurements": {"summary": "This method failed its comparison with measurements on such contacts. Against 47 published barriers of cleanly laid contacts on III–V crystals, nearly all pure metals and two on an antimony-covered face, it was 0.30 eV off (root mean square), and 0.19 eV too low on average. The difference between two contacts on one crystal was 0.22 eV off, which is worse than the 0.17 eV of predicting none, though the difference between two semiconductors under one metal did beat that. These compounds, the ordered alloys and interface energies are unchecked. So these values are this method's, and aren't known to be a real contact's.", "properties": {}}, "notes": ["arsenic's chemical potential is against its layers as r²SCAN relaxed them, which lie much further apart than in grey arsenic", "every interface is clean and at 0 K; the search lets the outer 3 to 4 Å of each crystal mix, which for a reactive metal can take up most or all of the contact, as that may be only 11 Å thick", "the search is short and can miss the lowest arrangement, and the barriers have no image lowering or band bending", "the k-mesh is shifted to leave out the zone's centre, so states at a band's very edge aren't sampled; a negative barrier means that the Fermi level lies in the band, and its size is rough", "VASP supplied the band edges' small steps from the k-mesh to the true extrema, and the spin–orbit shift", "InGaAs₂ is an ordered crystal, which stands for the alloy with equal parts"], "caution": "Some of these results are doubtful; see the notes after them.", "electron_barrier_eV": -0.21, "hole_barrier_eV": 0.72, "hse06_band_gap_eV": 0.52, "interface_energy_J_per_m2": 1.28, "values_are": "means over the cells", "cells_without_a_result": 0, "barrier_standard_error_eV": 0.08, "barrier_standard_error_is": "from the 0.14 eV by which such a contact's cells usually scatter", "chemical_potentials_against_the_elements_eV": {"In": -0.53, "Ga": -0.53, "As": -0.26, "Ta": -0.44, "B": -0.88}, "cells": [{"contact_face": "(110)", "contact_strains_percent": [0.7, -1.8], "area_angstrom2": 98.4, "formula": "As50B30Ga24In22Ta69", "electron_barrier_eV": -0.24, "hole_barrier_eV": 0.76, "interface_energy_J_per_m2": 1.27, "k_mesh": [4, 2, 1], "largest_force_eV_per_angstrom": 0.07, "relaxation_settled": true, "thickest_mixed_layer_angstrom": 0.1, "contact_atoms": 99, "contact_atoms_over_3.6_angstrom_from_the_semiconductors": 66, "structure_from_the_learned_potential": {"lattice_angstrom": [[-8.308, 0.0, 0.0], [-4.154, -11.84, 0.0], [2.088, -2.142, 38.166]], "species": ["Ta", "Ta", "Ta", "Ta", "Ta", "B", "B", "B", "B", "B", "B", "B", "B", "B", "B", "Ta", "Ta", "Ta", "Ta", "Ta", "Ta", "Ta", "Ta", "Ta", "Ta", "Ta", "Ta", "Ta", "Ta", "As", "As", "As", "In", "Ga", "As", "As", "As", "As", "Ga", "Ga", "Ga", "As", "As", "In", "In", "In", "As", "As", "In", "Ga", "Ga", "Ga", "Ga", "As", "As", "As", "As", "As", "In", "As", "In", "As", "In", "As", "In", "Ga", "As", "Ga", "As", "Ga", "As", "Ga", "As", "As", "In", "As", "In", "As", "In", "As", "In", "Ga", "As", "Ga", "As", "Ga", "As", "Ga", "As", "As", "In", "As", "In", "As", "In", "As", "In", "Ga", "As", "Ga", "As", "Ga", "As", "Ga", "As", "As", "As", "As", "As", "In", "In", "In", "In", "Ga", "Ga", "Ga", "As", "As", "As", "Ga", "As", "In", "As", "As", "As", "Ta", "Ta", "Ta", "Ta", "Ta", "Ta", "Ta", "Ta", "Ta", "Ta", "Ta", "Ta", "Ta", "Ta", "Ta", "B", "B", "B", "B", "B", "B", "B", "B", "B", "B", "Ta", "Ta", "Ta", "Ta", "Ta", "Ta", "Ta", "Ta", "Ta", "Ta", "Ta", "Ta", "Ta", "Ta", "Ta", "Ta", "Ta", "Ta", "Ta", "Ta", "B", "B", "B", "B", "B", "B", "B", "B", "B", "B", "Ta", "Ta", "Ta", "Ta", "Ta", "Ta", "Ta", "Ta", "Ta", "Ta", "Ta", "Ta", "Ta", "Ta", "Ta"], "cartesian_positions_angstrom": [[-6.252, -8.803, -16.694], [-10.465, -6.427, -16.694], [-6.276, -4.095, -16.663], [-10.462, -11.18, -16.638], [-2.142, -1.706, -16.598], [-6.624, -6.365, -16.17], [-3.968, -7.819, -16.103], [-8.16, -10.15, -16.016], [-8.207, -5.443, -16.048], [-10.702, -8.753, -16.031], [-6.526, -11.088, -15.941], [-2.402, -4.048, -15.934], [-6.545, -1.659, -15.913], [-4.043, -3.104, -15.914], [-8.202, -0.7, -15.887], [-8.468, -7.751, -15.443], [-8.438, -3.07, -15.242], [-4.259, -0.566, -15.209], [-4.314, -5.483, -15.184], [-4.275, -10.082, -15.15], [-9.742, -10.02, -14.133], [-5.7, -3.116, -14.072], [-6.971, -9.755, -14.012], [-9.73, -5.385, -14.031], [-6.982, -5.65, -14.023], [-1.526, -0.48, -13.952], [-11.112, -7.684, -13.988], [-2.822, -2.971, -13.895], [-6.978, -0.571, -13.852], [-5.288, -7.758, -13.746], [-8.688, -7.81, -12.847], [-4.469, -1.365, -12.698], [-8.309, -2.746, -12.448], [-3.869, -6.194, -11.814], [-5.826, -4.572, -11.752], [-10.531, -10.469, -11.632], [-6.358, -10.575, -11.583], [-2.052, -4.278, -11.548], [-0.106, -0.096, -11.389], [-8.175, -5.774, -11.364], [-8.448, -11.656, -10.88], [-4.118, -7.206, -9.466], [-8.27, -7.254, -9.37], [-6.148, -8.851, -9.477], [-6.276, -3.067, -9.463], [-10.411, -8.82, -9.439], [-8.284, -1.34, -9.264], [-4.246, -1.421, -9.102], [-2.088, -2.866, -9.237], [-4.161, -5.957, -7.294], [-8.295, -5.944, -7.256], [-8.296, 0.046, -7.218], [-4.164, 0.052, -7.164], [-6.23, -10.434, -7.34], [-10.375, -10.421, -7.328], [-6.238, -4.582, -7.308], [-2.074, -4.595, -7.279], [-8.308, -7.283, -5.193], [-10.385, -8.88, -5.193], [-4.154, -7.283, -5.193], [-6.231, -8.88, -5.193], [-4.154, -1.363, -5.193], [-6.231, -2.96, -5.193], [-8.308, -1.363, -5.193], [-2.077, -2.96, -5.193], [-8.308, -5.92, -3.116], [-10.385, -10.478, -3.116], [-4.154, -5.92, -3.116], [-6.231, -10.478, -3.116], [-4.154, 0.0, -3.116], [-6.231, -4.557, -3.116], [-8.308, 0.0, -3.116], [-2.077, -4.557, -3.116], [-8.308, -7.283, -1.038], [-10.385, -8.88, -1.038], [-4.154, -7.283, -1.038], [-6.231, -8.88, -1.038], [-4.154, -1.363, -1.038], [-6.231, -2.96, -1.038], [-8.308, -1.363, -1.038], [-2.077, -2.96, -1.038], [-8.308, -5.92, 1.038], [-10.385, -10.478, 1.038], [-4.154, -5.92, 1.038], [-6.231, -10.478, 1.038], [-4.154, 0.0, 1.038], [-6.231, -4.557, 1.038], [-8.308, 0.0, 1.038], [-2.077, -4.557, 1.038], [-8.308, -7.283, 3.116], [-10.385, -8.88, 3.116], [-4.154, -7.283, 3.116], [-6.231, -8.88, 3.116], [-4.154, -1.363, 3.116], [-6.231, -2.96, 3.116], [-8.308, -1.363, 3.116], [-2.077, -2.96, 3.116], [-8.308, -5.92, 5.193], [-10.385, -10.478, 5.193], [-4.154, -5.92, 5.193], [-6.231, -10.478, 5.193], [-4.154, 0.0, 5.193], [-6.231, -4.557, 5.193], [-8.308, 0.0, 5.193], [-2.077, -4.557, 5.193], [-4.187, -7.521, 6.983], [-8.31, -7.31, 7.217], [-4.158, -1.261, 7.325], [-8.283, -1.272, 7.351], [-6.247, -2.904, 7.274], [-2.044, -2.876, 7.279], [-10.334, -8.946, 7.309], [-6.314, -9.013, 7.38], [-4.146, -5.86, 8.64], [-8.321, -11.521, 9.318], [-8.363, -6.11, 9.338], [-6.192, -4.72, 9.439], [-2.222, -4.591, 9.502], [-10.659, -10.262, 9.612], [-8.234, -0.211, 9.78], [-5.995, -10.435, 9.684], [-8.266, -3.194, 10.26], [-4.181, -7.046, 10.697], [-8.335, -8.34, 10.659], [-4.324, -1.729, 10.789], [-9.827, -6.272, 11.831], [-5.681, -8.747, 11.888], [-5.613, -3.861, 11.942], [-9.738, -11.14, 11.954], [-6.99, -6.264, 11.977], [-1.501, -1.503, 12.006], [-11.09, -8.743, 12.02], [-2.86, -3.836, 12.053], [-7.066, -11.082, 12.115], [-6.998, -1.512, 12.168], [-8.364, -3.857, 13.176], [-4.214, -10.982, 13.165], [-4.201, -6.166, 13.182], [-8.363, -8.629, 13.244], [-4.196, -1.484, 13.383], [-8.611, -6.169, 13.886], [-4.445, -8.528, 13.897], [-6.093, -7.576, 13.906], [-10.26, -5.21, 13.915], [-10.252, -9.98, 13.969], [-4.449, -3.795, 14.005], [-8.618, -1.429, 14.013], [-6.094, -2.849, 14.02], [-1.954, -0.478, 14.035], [-8.62, -10.915, 14.029], [-10.518, -7.524, 14.597], [-6.369, -5.166, 14.616], [-6.332, -9.893, 14.644], [-2.181, -2.81, 14.683], [-6.382, -0.424, 14.697], [-7.701, -2.742, 15.971], [-3.542, -0.369, 15.979], [-11.856, -9.827, 15.921], [-7.702, -7.465, 15.918], [-3.542, -5.106, 15.953], [-0.77, -0.358, 16.116], [-9.092, -9.822, 16.098], [-4.933, -7.456, 16.053], [-9.086, -5.097, 16.059], [-4.933, -2.732, 16.128], [-6.276, -0.309, 17.412], [-6.281, -9.769, 17.375], [-10.435, -7.395, 17.375], [-6.28, -5.029, 17.392], [-2.119, -2.679, 17.42], [-8.169, -1.67, 18.105], [-8.173, -11.139, 18.072], [-4.02, -8.763, 18.05], [-8.186, -6.39, 18.058], [-4.019, -4.038, 18.1], [-6.533, -2.618, 18.109], [-2.37, -0.25, 18.082], [-10.692, -9.709, 18.058], [-6.541, -7.332, 18.05], [-2.375, -4.983, 18.095], [-8.43, -3.981, 18.783], [-4.27, -1.616, 18.777], [-4.273, -11.073, 18.756], [-8.432, -8.7, 18.734], [-4.281, -6.341, 18.753], [-5.623, -3.916, 20.11], [-1.454, -1.558, 20.079], [-9.766, -11.032, 20.024], [-5.641, -8.647, 19.978], [-9.783, -6.285, 20.091], [-7.003, -1.541, 20.248], [-7.0, -11.021, 20.171], [-11.162, -8.649, 20.192], [-7.023, -6.265, 20.192], [-2.856, -3.917, 20.244]]}, "structure_relaxed_in_r2scan": {"lattice_angstrom": [[-8.308, 0.0, 0.0], [-4.154, -11.84, 0.0], [2.121, -2.18, 38.188]], "species": ["Ta", "Ta", "Ta", "Ta", "Ta", "B", "B", "B", "B", "B", "B", "B", "B", "B", "B", "Ta", "Ta", "Ta", "Ta", "Ta", "Ta", "Ta", "Ta", "Ta", "Ta", "Ta", "Ta", "Ta", "Ta", "As", "As", "As", "In", "Ga", "As", "As", "As", "As", "Ga", "Ga", "Ga", "As", "As", "In", "In", "In", "As", "As", "In", "Ga", "Ga", "Ga", "Ga", "As", "As", "As", "As", "As", "In", "As", "In", "As", "In", "As", "In", "Ga", "As", "Ga", "As", "Ga", "As", "Ga", "As", "As", "In", "As", "In", "As", "In", "As", "In", "Ga", "As", "Ga", "As", "Ga", "As", "Ga", "As", "As", "In", "As", "In", "As", "In", "As", "In", "Ga", "As", "Ga", "As", "Ga", "As", "Ga", "As", "As", "As", "As", "As", "In", "In", "In", "In", "Ga", "Ga", "Ga", "As", "As", "As", "Ga", "As", "In", "As", "As", "As", "Ta", "Ta", "Ta", "Ta", "Ta", "Ta", "Ta", "Ta", "Ta", "Ta", "Ta", "Ta", "Ta", "Ta", "Ta", "B", "B", "B", "B", "B", "B", "B", "B", "B", "B", "Ta", "Ta", "Ta", "Ta", "Ta", "Ta", "Ta", "Ta", "Ta", "Ta", "Ta", "Ta", "Ta", "Ta", "Ta", "Ta", "Ta", "Ta", "Ta", "Ta", "B", "B", "B", "B", "B", "B", "B", "B", "B", "B", "Ta", "Ta", "Ta", "Ta", "Ta", "Ta", "Ta", "Ta", "Ta", "Ta", "Ta", "Ta", "Ta", "Ta", "Ta"], "cartesian_positions_angstrom": [[-6.305, -8.785, -16.751], [-10.497, -6.405, -16.738], [-6.308, -4.068, -16.705], [-10.506, -11.151, -16.682], [-2.179, -1.672, -16.667], [-6.6, -6.353, -16.204], [-4.025, -7.767, -16.144], [-8.248, -10.1, -16.078], [-8.266, -5.391, -16.098], [-10.695, -8.742, -16.075], [-6.541, -11.071, -16.002], [-2.373, -4.027, -16.008], [-6.521, -1.65, -15.975], [-4.115, -3.015, -15.981], [-8.271, -0.647, -15.941], [-8.483, -7.715, -15.482], [-8.461, -3.025, -15.318], [-4.294, -0.524, -15.292], [-4.304, -5.375, -15.218], [-4.32, -10.062, -15.202], [-9.779, -9.986, -14.147], [-5.726, -3.066, -14.076], [-7.017, -9.772, -14.064], [-9.757, -5.348, -14.099], [-7.006, -5.574, -14.092], [-1.575, -0.458, -14.01], [-11.173, -7.651, -14.005], [-2.842, -2.98, -13.978], [-7.025, -0.533, -13.909], [-5.349, -7.753, -14.016], [-8.707, -7.748, -12.887], [-4.35, -1.266, -12.789], [-8.361, -2.723, -12.562], [-3.852, -6.236, -11.77], [-5.864, -4.57, -11.749], [-10.585, -10.457, -11.639], [-6.347, -10.492, -11.581], [-2.098, -4.264, -11.57], [-0.147, -0.1, -11.443], [-8.218, -5.725, -11.393], [-8.453, -11.609, -10.94], [-4.122, -7.197, -9.399], [-8.292, -7.235, -9.393], [-6.159, -8.827, -9.481], [-6.241, -3.078, -9.475], [-10.428, -8.835, -9.441], [-8.269, -1.361, -9.314], [-4.233, -1.398, -9.137], [-2.082, -2.87, -9.266], [-4.156, -5.941, -7.273], [-8.297, -5.944, -7.271], [-8.294, 0.029, -7.249], [-4.156, 0.046, -7.181], [-6.225, -10.432, -7.344], [-10.374, -10.431, -7.322], [-6.233, -4.571, -7.3], [-2.073, -4.577, -7.28], [-8.308, -7.283, -5.193], [-10.385, -8.88, -5.193], [-4.154, -7.283, -5.193], [-6.231, -8.88, -5.193], [-4.154, -1.363, -5.193], [-6.231, -2.96, -5.193], [-8.308, -1.363, -5.193], [-2.077, -2.96, -5.193], [-8.308, -5.92, -3.116], [-10.385, -10.478, -3.116], [-4.154, -5.92, -3.116], [-6.231, -10.478, -3.116], [-4.154, 0.0, -3.116], [-6.231, -4.557, -3.116], [-8.308, 0.0, -3.116], [-2.077, -4.557, -3.116], [-8.308, -7.283, -1.038], [-10.385, -8.88, -1.038], [-4.154, -7.283, -1.038], [-6.231, -8.88, -1.038], [-4.154, -1.363, -1.038], [-6.231, -2.96, -1.038], [-8.308, -1.363, -1.038], [-2.077, -2.96, -1.038], [-8.308, -5.92, 1.038], [-10.385, -10.478, 1.038], [-4.154, -5.92, 1.038], [-6.231, -10.478, 1.038], [-4.154, 0.0, 1.038], [-6.231, -4.557, 1.038], [-8.308, 0.0, 1.038], [-2.077, -4.557, 1.038], [-8.308, -7.283, 3.116], [-10.385, -8.88, 3.116], [-4.154, -7.283, 3.116], [-6.231, -8.88, 3.116], [-4.154, -1.363, 3.116], [-6.231, -2.96, 3.116], [-8.308, -1.363, 3.116], [-2.077, -2.96, 3.116], [-8.308, -5.92, 5.193], [-10.385, -10.478, 5.193], [-4.154, -5.92, 5.193], [-6.231, -10.478, 5.193], [-4.154, 0.0, 5.193], [-6.231, -4.557, 5.193], [-8.308, 0.0, 5.193], [-2.077, -4.557, 5.193], [-4.217, -7.555, 6.946], [-8.291, -7.326, 7.209], [-4.151, -1.228, 7.351], [-8.279, -1.254, 7.382], [-6.245, -2.884, 7.272], [-2.037, -2.872, 7.293], [-10.336, -8.924, 7.291], [-6.324, -9.068, 7.424], [-4.189, -5.92, 8.649], [-8.342, -11.468, 9.385], [-8.355, -6.138, 9.334], [-6.228, -4.692, 9.382], [-2.24, -4.617, 9.432], [-10.681, -10.152, 9.594], [-8.119, -0.218, 9.81], [-5.933, -10.475, 9.688], [-8.33, -3.28, 10.344], [-4.208, -7.014, 10.738], [-8.285, -8.37, 10.651], [-4.317, -1.742, 10.81], [-9.81, -6.247, 11.849], [-5.675, -8.73, 11.919], [-5.612, -3.854, 11.933], [-9.747, -11.118, 11.931], [-6.974, -6.243, 11.974], [-1.494, -1.491, 12.016], [-11.091, -8.724, 12.008], [-2.85, -3.834, 12.012], [-7.061, -11.058, 12.082], [-7.0, -1.508, 12.145], [-8.366, -3.84, 13.191], [-4.212, -10.98, 13.162], [-4.189, -6.161, 13.214], [-8.355, -8.621, 13.243], [-4.198, -1.492, 13.377], [-8.568, -6.177, 13.888], [-4.414, -8.533, 13.907], [-6.13, -7.539, 13.93], [-10.292, -5.184, 13.917], [-10.269, -9.953, 13.948], [-4.401, -3.802, 13.996], [-8.585, -1.442, 14.015], [-6.125, -2.821, 14.014], [-1.996, -0.445, 14.022], [-8.575, -10.924, 14.007], [-10.497, -7.512, 14.599], [-6.357, -5.143, 14.616], [-6.326, -9.876, 14.644], [-2.169, -2.787, 14.682], [-6.372, -0.404, 14.688], [-7.704, -2.732, 15.976], [-3.546, -0.357, 15.987], [-11.855, -9.821, 15.923], [-7.7, -7.453, 15.932], [-3.54, -5.102, 15.946], [-0.768, -0.347, 16.076], [-9.088, -9.818, 16.059], [-4.927, -7.45, 16.048], [-9.072, -5.088, 16.034], [-4.933, -2.732, 16.099], [-6.28, -0.314, 17.393], [-6.286, -9.773, 17.364], [-10.439, -7.405, 17.358], [-6.285, -5.04, 17.38], [-2.133, -2.682, 17.401], [-8.205, -1.64, 18.084], [-8.213, -11.108, 18.054], [-4.04, -8.736, 18.034], [-8.226, -6.365, 18.048], [-4.053, -4.016, 18.077], [-6.5, -2.628, 18.088], [-2.326, -0.263, 18.063], [-10.65, -9.724, 18.041], [-6.506, -7.347, 18.034], [-2.329, -5.001, 18.067], [-8.418, -3.958, 18.757], [-4.262, -1.596, 18.753], [-4.257, -11.048, 18.727], [-8.419, -8.687, 18.718], [-4.267, -6.323, 18.732], [-5.627, -3.907, 20.086], [-1.458, -1.548, 20.073], [-9.77, -11.029, 20.025], [-5.629, -8.64, 19.98], [-9.787, -6.283, 20.087], [-7.005, -1.54, 20.213], [-7.006, -11.022, 20.133], [-11.151, -8.646, 20.156], [-7.016, -6.266, 20.153], [-2.854, -3.911, 20.194]]}}, {"contact_face": "(001)", "contact_strains_percent": [1.5, -3.5], "area_angstrom2": 98.4, "formula": "As55B30Ga28In24Ta72", "electron_barrier_eV": -0.1, "hole_barrier_eV": 0.62, "interface_energy_J_per_m2": 1.12, "rough_electron_barriers_at_the_semiconductors_upper_and_lower_faces_from_the_field_in_its_middle_eV": [-0.02, -0.18], "k_mesh": [4, 2, 1], "largest_force_eV_per_angstrom": 0.104, "relaxation_settled": true, "thickest_mixed_layer_angstrom": 0.0, "contact_atoms": 102, "contact_atoms_over_3.6_angstrom_from_the_semiconductors": 66, "structure_from_the_learned_potential": {"lattice_angstrom": [[-8.308, 0.0, 0.0], [-4.154, -11.84, 0.0], [-4.414, -1.381, 41.74]], "species": ["Ta", "Ta", "Ta", "Ta", "Ta", "Ta", "Ta", "Ta", "Ta", "Ta", "Ta", "Ta", "B", "B", "B", "B", "B", "B", "Ta", "Ta", "Ta", "Ta", "Ta", "Ta", "Ta", "Ta", "Ta", "Ta", "Ta", "Ta", "As", "As", "As", "As", "As", "Ga", "As", "Ga", "Ga", "Ga", "As", "In", "In", "In", "As", "As", "In", "As", "Ga", "Ga", "As", "As", "Ga", "Ga", "As", "As", "As", "In", "As", "In", "As", "In", "As", "In", "Ga", "As", "Ga", "As", "Ga", "As", "Ga", "As", "As", "In", "As", "In", "As", "In", "As", "In", "Ga", "As", "Ga", "As", "Ga", "As", "Ga", "As", "As", "In", "As", "In", "As", "In", "As", "In", "Ga", "As", "Ga", "As", "Ga", "As", "Ga", "As", "As", "As", "As", "As", "In", "In", "In", "In", "Ga", "Ga", "Ga", "As", "As", "Ga", "As", "As", "As", "As", "In", "As", "In", "In", "In", "Ga", "Ga", "Ga", "As", "As", "As", "As", "As", "As", "Ga", "Ta", "Ta", "Ta", "Ta", "Ta", "Ta", "Ta", "Ta", "Ta", "Ta", "Ta", "Ta", "B", "B", "B", "B", "B", "B", "Ta", "Ta", "Ta", "Ta", "Ta", "Ta", "Ta", "Ta", "Ta", "Ta", "Ta", "Ta", "B", "B", "B", "B", "B", "B", "Ta", "Ta", "Ta", "Ta", "Ta", "Ta", "Ta", "Ta", "Ta", "Ta", "Ta", "Ta", "B", "B", "B", "B", "B", "B", "Ta", "Ta", "Ta", "Ta", "Ta", "Ta", "Ta", "Ta", "Ta", "Ta", "Ta", "Ta", "B", "B", "B", "B", "B", "B"], "cartesian_positions_angstrom": [[-3.979, 0.314, -16.229], [-7.995, -1.007, -16.223], [-2.525, -2.413, -16.219], [-5.282, -10.128, -16.21], [-7.993, -8.89, -16.19], [-5.299, -2.229, -16.202], [-8.133, -3.638, -16.18], [-6.678, -6.341, -16.18], [-10.828, -10.301, -16.192], [-3.844, -4.942, -16.175], [-9.447, -6.178, -16.172], [-3.972, -7.585, -16.167], [-1.828, -0.357, -15.261], [-5.965, -8.233, -14.882], [-1.828, -4.286, -14.869], [-10.134, -8.239, -15.176], [-6.02, -0.349, -14.832], [-5.994, -4.277, -15.161], [-3.851, -1.01, -13.841], [-8.151, 0.301, -13.808], [-6.664, -10.279, -13.782], [-1.182, -2.268, -13.729], [-8.052, -7.614, -13.721], [-2.496, -6.269, -13.688], [-9.487, -10.237, -13.717], [-5.36, -6.223, -13.689], [-3.927, -3.664, -13.69], [-6.603, -2.323, -13.684], [-8.047, -4.854, -13.657], [-3.851, -8.84, -13.645], [-1.999, -0.291, -12.044], [-9.986, -8.216, -12.045], [-6.031, -8.389, -12.091], [-1.864, -4.174, -11.92], [-6.018, -4.234, -11.9], [-5.26, -0.538, -11.648], [-11.287, -10.612, -11.544], [-7.979, -1.219, -11.506], [-4.0, -6.323, -11.411], [-8.308, -6.162, -11.38], [-4.26, -1.356, -9.428], [-2.19, -3.01, -9.49], [-10.446, -8.824, -9.349], [-6.237, -8.737, -9.4], [-4.144, -7.175, -9.146], [-8.346, -7.195, -9.155], [-6.116, -3.205, -9.355], [-8.263, -1.706, -9.159], [-4.169, -0.053, -7.311], [-8.305, -0.023, -7.295], [-6.237, -10.484, -7.408], [-10.381, -10.497, -7.329], [-8.32, -5.841, -7.159], [-4.094, -5.843, -7.121], [-2.084, -4.49, -7.302], [-6.195, -4.611, -7.205], [-8.308, -7.283, -5.193], [-10.385, -8.88, -5.193], [-4.154, -7.283, -5.193], [-6.231, -8.88, -5.193], [-4.154, -1.363, -5.193], [-6.231, -2.96, -5.193], [-8.308, -1.363, -5.193], [-2.077, -2.96, -5.193], [-8.308, -5.92, -3.116], [-10.385, -10.478, -3.116], [-4.154, -5.92, -3.116], [-6.231, -10.478, -3.116], [-4.154, 0.0, -3.116], [-6.231, -4.557, -3.116], [-8.308, 0.0, -3.116], [-2.077, -4.557, -3.116], [-8.308, -7.283, -1.038], [-10.385, -8.88, -1.038], [-4.154, -7.283, -1.038], [-6.231, -8.88, -1.038], [-4.154, -1.363, -1.038], [-6.231, -2.96, -1.038], [-8.308, -1.363, -1.038], [-2.077, -2.96, -1.038], [-8.308, -5.92, 1.038], [-10.385, -10.478, 1.038], [-4.154, -5.92, 1.038], [-6.231, -10.478, 1.038], [-4.154, 0.0, 1.038], [-6.231, -4.557, 1.038], [-8.308, 0.0, 1.038], [-2.077, -4.557, 1.038], [-8.308, -7.283, 3.116], [-10.385, -8.88, 3.116], [-4.154, -7.283, 3.116], [-6.231, -8.88, 3.116], [-4.154, -1.363, 3.116], [-6.231, -2.96, 3.116], [-8.308, -1.363, 3.116], [-2.077, -2.96, 3.116], [-8.308, -5.92, 5.193], [-10.385, -10.478, 5.193], [-4.154, -5.92, 5.193], [-6.231, -10.478, 5.193], [-4.154, 0.0, 5.193], [-6.231, -4.557, 5.193], [-8.308, 0.0, 5.193], [-2.077, -4.557, 5.193], [-8.308, -1.488, 7.164], [-4.151, -1.428, 7.204], [-8.32, -7.279, 7.284], [-4.153, -7.167, 7.335], [-6.19, -8.836, 7.27], [-10.446, -8.863, 7.288], [-2.087, -3.045, 7.315], [-6.216, -3.034, 7.313], [-4.188, 0.051, 9.152], [-8.351, -0.33, 9.293], [-8.302, -5.833, 9.303], [-6.168, -10.632, 9.218], [-10.515, -10.651, 9.268], [-4.141, -5.727, 9.416], [-6.273, -4.427, 9.578], [-2.006, -4.409, 9.593], [-8.289, -7.638, 11.039], [-4.14, -1.302, 11.143], [-1.519, -2.141, 11.109], [-4.155, -7.454, 11.187], [-6.67, -2.347, 11.308], [-6.162, -9.151, 11.318], [-10.438, -9.097, 11.322], [-8.169, -7.238, 13.366], [-4.189, -0.244, 13.356], [-4.154, -6.891, 13.498], [-3.356, -3.824, 13.497], [-6.3, -5.508, 13.89], [-1.8, -1.616, 13.895], [-10.443, -9.656, 13.944], [-6.218, -9.664, 13.967], [-6.371, -1.813, 14.051], [-10.25, -5.698, 14.189], [-8.35, -9.008, 15.621], [-4.118, -2.332, 15.652], [-5.604, 0.283, 15.646], [-2.745, 0.191, 15.652], [-4.173, -10.235, 15.661], [-5.635, -7.613, 15.695], [-2.806, -7.747, 15.704], [-4.248, -5.048, 15.727], [-1.401, -3.58, 15.738], [-8.307, -1.076, 15.737], [-8.234, -6.295, 15.749], [-6.912, -3.747, 15.748], [-2.105, -5.672, 16.719], [-6.27, -9.626, 16.84], [-10.395, -9.624, 17.157], [-6.219, -1.718, 16.864], [-2.089, -1.714, 17.181], [-6.25, -5.682, 17.197], [-9.712, -7.552, 18.143], [-2.779, -3.79, 18.151], [-8.258, -10.274, 18.145], [-4.232, -1.071, 18.15], [-1.398, 0.339, 18.159], [-6.941, 0.172, 18.16], [-4.243, -8.968, 18.154], [-4.097, -6.33, 18.16], [-6.948, -7.739, 18.173], [-5.542, -3.616, 18.173], [-8.249, -2.373, 18.178], [-8.402, -5.012, 18.179], [-2.092, -5.675, 19.671], [-6.245, -1.722, 19.673], [-6.247, -9.619, 19.684], [-10.399, -9.613, 19.093], [-6.248, -5.677, 19.121], [-2.093, -1.723, 19.108], [-5.559, 0.353, 20.612], [-5.557, -7.548, 20.625], [-1.406, -3.598, 20.618], [-8.395, -8.963, 20.618], [-4.241, -5.018, 20.623], [-8.392, -1.064, 20.621], [-4.096, -10.266, 20.62], [-8.252, -6.329, 20.628], [-4.098, -2.377, 20.616], [-2.777, -7.748, 20.617], [-6.932, -3.796, 20.622], [-2.779, 0.151, 20.614], [-10.398, -9.613, 22.122], [-6.246, -5.68, 22.125], [-2.092, -1.724, 22.121], [-6.243, -1.721, 21.582], [-6.247, -9.618, 21.588], [-2.092, -5.675, 21.58], [-5.555, -3.606, 23.077], [-1.408, 0.354, 23.086], [-9.714, -7.543, 23.1], [-4.24, -1.064, 23.073], [-4.238, -8.962, 23.095], [-8.395, -5.021, 23.09], [-8.251, -2.381, 23.072], [-8.251, -10.266, 23.092], [-4.096, -6.325, 23.094], [-6.932, 0.157, 23.08], [-6.932, -7.748, 23.1], [-2.777, -3.802, 23.086], [-6.246, -1.729, 24.569], [-6.245, -9.616, 24.614], [-2.092, -5.67, 24.618], [-6.245, -5.678, 24.027], [-2.091, -1.724, 24.023], [-10.398, -9.614, 24.036]]}, "structure_relaxed_in_r2scan": {"lattice_angstrom": [[-8.308, 0.0, 0.0], [-4.154, -11.84, 0.0], [-4.27, -1.288, 41.624]], "species": ["Ta", "Ta", "Ta", "Ta", "Ta", "Ta", "Ta", "Ta", "Ta", "Ta", "Ta", "Ta", "B", "B", "B", "B", "B", "B", "Ta", "Ta", "Ta", "Ta", "Ta", "Ta", "Ta", "Ta", "Ta", "Ta", "Ta", "Ta", "As", "As", "As", "As", "As", "Ga", "As", "Ga", "Ga", "Ga", "As", "In", "In", "In", "As", "As", "In", "As", "Ga", "Ga", "As", "As", "Ga", "Ga", "As", "As", "As", "In", "As", "In", "As", "In", "As", "In", "Ga", "As", "Ga", "As", "Ga", "As", "Ga", "As", "As", "In", "As", "In", "As", "In", "As", "In", "Ga", "As", "Ga", "As", "Ga", "As", "Ga", "As", "As", "In", "As", "In", "As", "In", "As", "In", "Ga", "As", "Ga", "As", "Ga", "As", "Ga", "As", "As", "As", "As", "As", "In", "In", "In", "In", "Ga", "Ga", "Ga", "As", "As", "Ga", "As", "As", "As", "As", "In", "As", "In", "In", "In", "Ga", "Ga", "Ga", "As", "As", "As", "As", "As", "As", "Ga", "Ta", "Ta", "Ta", "Ta", "Ta", "Ta", "Ta", "Ta", "Ta", "Ta", "Ta", "Ta", "B", "B", "B", "B", "B", "B", "Ta", "Ta", "Ta", "Ta", "Ta", "Ta", "Ta", "Ta", "Ta", "Ta", "Ta", "Ta", "B", "B", "B", "B", "B", "B", "Ta", "Ta", "Ta", "Ta", "Ta", "Ta", "Ta", "Ta", "Ta", "Ta", "Ta", "Ta", "B", "B", "B", "B", "B", "B", "Ta", "Ta", "Ta", "Ta", "Ta", "Ta", "Ta", "Ta", "Ta", "Ta", "Ta", "Ta", "B", "B", "B", "B", "B", "B"], "cartesian_positions_angstrom": [[-4.04, 0.21, -16.174], [-8.119, -1.137, -16.174], [-2.634, -2.505, -16.168], [-5.37, -10.272, -16.153], [-8.119, -8.989, -16.137], [-5.394, -2.389, -16.165], [-8.2, -3.763, -16.136], [-6.77, -6.423, -16.124], [-10.935, -10.368, -16.156], [-3.975, -5.054, -16.126], [-9.542, -6.318, -16.128], [-4.035, -7.702, -16.126], [-1.914, -0.482, -15.202], [-6.067, -8.341, -14.866], [-1.923, -4.41, -14.854], [-10.224, -8.343, -15.091], [-6.117, -0.464, -14.851], [-6.098, -4.396, -15.047], [-3.961, -1.152, -13.85], [-8.239, 0.178, -13.77], [-6.802, -10.383, -13.772], [-1.25, -2.404, -13.726], [-8.137, -7.742, -13.667], [-2.603, -6.388, -13.687], [-9.583, -10.362, -13.711], [-5.442, -6.354, -13.666], [-4.012, -3.794, -13.63], [-6.67, -2.41, -13.661], [-8.156, -4.963, -13.629], [-3.982, -8.965, -13.624], [-2.073, -0.429, -12.06], [-10.092, -8.327, -12.032], [-6.125, -8.526, -12.07], [-1.938, -4.278, -11.877], [-6.134, -4.314, -11.841], [-5.307, -0.526, -11.651], [-11.403, -10.681, -11.542], [-8.084, -1.359, -11.519], [-4.051, -6.263, -11.416], [-8.238, -6.262, -11.372], [-4.323, -1.372, -9.43], [-2.254, -3.044, -9.504], [-10.357, -8.73, -9.36], [-6.162, -8.805, -9.422], [-4.122, -7.16, -9.164], [-8.233, -7.187, -9.132], [-6.161, -3.242, -9.346], [-8.315, -1.748, -9.15], [-4.192, -0.047, -7.32], [-8.305, -0.028, -7.32], [-6.24, -10.496, -7.385], [-10.391, -10.465, -7.363], [-8.33, -5.823, -7.154], [-4.105, -5.853, -7.133], [-2.102, -4.493, -7.289], [-6.199, -4.615, -7.174], [-8.308, -7.283, -5.193], [-10.385, -8.88, -5.193], [-4.154, -7.283, -5.193], [-6.231, -8.88, -5.193], [-4.154, -1.363, -5.193], [-6.231, -2.96, -5.193], [-8.308, -1.363, -5.193], [-2.077, -2.96, -5.193], [-8.308, -5.92, -3.116], [-10.385, -10.478, -3.116], [-4.154, -5.92, -3.116], [-6.231, -10.478, -3.116], [-4.154, 0.0, -3.116], [-6.231, -4.557, -3.116], [-8.308, 0.0, -3.116], [-2.077, -4.557, -3.116], [-8.308, -7.283, -1.038], [-10.385, -8.88, -1.038], [-4.154, -7.283, -1.038], [-6.231, -8.88, -1.038], [-4.154, -1.363, -1.038], [-6.231, -2.96, -1.038], [-8.308, -1.363, -1.038], [-2.077, -2.96, -1.038], [-8.308, -5.92, 1.038], [-10.385, -10.478, 1.038], [-4.154, -5.92, 1.038], [-6.231, -10.478, 1.038], [-4.154, 0.0, 1.038], [-6.231, -4.557, 1.038], [-8.308, 0.0, 1.038], [-2.077, -4.557, 1.038], [-8.308, -7.283, 3.116], [-10.385, -8.88, 3.116], [-4.154, -7.283, 3.116], [-6.231, -8.88, 3.116], [-4.154, -1.363, 3.116], [-6.231, -2.96, 3.116], [-8.308, -1.363, 3.116], [-2.077, -2.96, 3.116], [-8.308, -5.92, 5.193], [-10.385, -10.478, 5.193], [-4.154, -5.92, 5.193], [-6.231, -10.478, 5.193], [-4.154, 0.0, 5.193], [-6.231, -4.557, 5.193], [-8.308, 0.0, 5.193], [-2.077, -4.557, 5.193], [-8.33, -1.491, 7.135], [-4.15, -1.428, 7.203], [-8.35, -7.26, 7.29], [-4.138, -7.176, 7.33], [-6.216, -8.792, 7.253], [-10.449, -8.889, 7.308], [-2.098, -3.068, 7.338], [-6.218, -3.016, 7.311], [-4.253, 0.034, 9.176], [-8.485, -0.25, 9.218], [-8.311, -5.836, 9.348], [-6.269, -10.567, 9.187], [-10.581, -10.671, 9.282], [-4.078, -5.744, 9.432], [-6.23, -4.475, 9.517], [-1.977, -4.362, 9.648], [-8.298, -7.632, 11.078], [-4.057, -1.286, 11.181], [-1.371, -1.957, 11.06], [-4.14, -7.465, 11.2], [-6.414, -2.688, 11.546], [-6.158, -9.148, 11.341], [-10.434, -9.126, 11.351], [-8.14, -7.394, 13.444], [-4.122, -0.207, 13.394], [-4.125, -6.845, 13.511], [-3.182, -3.776, 13.565], [-6.308, -5.48, 13.832], [-1.659, -1.57, 13.857], [-10.406, -9.686, 13.937], [-6.173, -9.687, 13.961], [-6.311, -1.824, 14.172], [-10.146, -5.702, 14.107], [-8.288, -9.046, 15.638], [-4.066, -2.336, 15.637], [-5.556, 0.27, 15.659], [-2.69, 0.184, 15.675], [-4.138, -10.264, 15.644], [-5.559, -7.629, 15.699], [-2.75, -7.747, 15.717], [-4.204, -5.071, 15.716], [-1.336, -3.595, 15.739], [-8.268, -1.115, 15.756], [-8.197, -6.288, 15.757], [-6.861, -3.781, 15.783], [-2.058, -5.685, 16.718], [-6.216, -9.653, 16.847], [-10.34, -9.646, 17.085], [-6.151, -1.735, 16.888], [-2.048, -1.732, 17.135], [-6.197, -5.709, 17.153], [-9.664, -7.606, 18.128], [-2.735, -3.784, 18.146], [-8.233, -10.288, 18.134], [-4.155, -1.092, 18.142], [-1.34, 0.289, 18.157], [-6.883, 0.182, 18.136], [-4.155, -8.992, 18.136], [-4.082, -6.349, 18.151], [-6.889, -7.735, 18.161], [-5.487, -3.664, 18.164], [-8.225, -2.402, 18.167], [-8.318, -5.039, 18.18], [-2.043, -5.697, 19.56], [-6.194, -1.744, 19.55], [-6.197, -9.644, 19.568], [-10.348, -9.634, 19.145], [-6.192, -5.694, 19.158], [-2.047, -1.749, 19.145], [-5.51, 0.287, 20.589], [-5.504, -7.612, 20.592], [-1.351, -3.663, 20.589], [-8.313, -8.995, 20.586], [-4.15, -5.042, 20.592], [-8.31, -1.092, 20.594], [-4.082, -10.289, 20.588], [-8.23, -6.351, 20.599], [-4.09, -2.394, 20.598], [-2.733, -7.728, 20.583], [-6.882, -3.777, 20.597], [-2.732, 0.163, 20.59], [-10.352, -9.642, 22.0], [-6.195, -5.697, 22.004], [-2.044, -1.746, 22.002], [-6.199, -1.744, 21.628], [-6.2, -9.642, 21.624], [-2.04, -5.699, 21.625], [-5.511, -3.661, 23.039], [-1.353, 0.29, 23.032], [-9.662, -7.614, 23.042], [-4.158, -1.096, 23.037], [-4.161, -8.993, 23.041], [-8.318, -5.053, 23.033], [-8.234, -2.402, 23.032], [-8.237, -10.284, 23.035], [-4.076, -6.345, 23.036], [-6.881, 0.169, 23.045], [-6.888, -7.73, 23.044], [-2.732, -3.782, 23.024], [-6.193, -1.748, 24.474], [-6.2, -9.632, 24.48], [-2.042, -5.7, 24.461], [-6.204, -5.703, 24.061], [-2.042, -1.744, 24.075], [-10.346, -9.638, 24.086]]}}, {"contact_face": "(110)", "contact_strains_percent": [1.5, -2.6], "area_angstrom2": 98.4, "formula": "As47B30Ga22In22Ta67", "electron_barrier_eV": -0.27, "hole_barrier_eV": 0.79, "interface_energy_J_per_m2": 1.46, "k_mesh": [4, 2, 1], "largest_force_eV_per_angstrom": 0.082, "relaxation_settled": true, "thickest_mixed_layer_angstrom": 0.7, "contact_atoms": 97, "contact_atoms_over_3.6_angstrom_from_the_semiconductors": 61, "structure_from_the_learned_potential": {"lattice_angstrom": [[-8.308, 0.0, 0.0], [-4.154, -11.84, 0.0], [6.199, 5.84, 36.627]], "species": ["Ta", "Ta", "Ta", "Ta", "Ta", "B", "B", "B", "B", "B", "B", "B", "B", "B", "B", "Ta", "Ta", "Ta", "Ta", "Ta", "As", "Ta", "Ta", "Ta", "Ta", "Ta", "Ta", "Ta", "Ta", "As", "As", "As", "Ga", "Ga", "As", "As", "As", "As", "In", "In", "In", "In", "Ga", "Ga", "Ga", "Ga", "As", "As", "As", "As", "As", "In", "As", "In", "As", "In", "As", "In", "Ga", "As", "Ga", "As", "Ga", "As", "Ga", "As", "As", "In", "As", "In", "As", "In", "As", "In", "Ga", "As", "Ga", "As", "Ga", "As", "Ga", "As", "As", "In", "As", "In", "As", "In", "As", "In", "Ga", "As", "Ga", "As", "Ga", "As", "Ga", "As", "As", "As", "As", "As", "In", "In", "In", "In", "Ga", "Ga", "Ga", "In", "As", "As", "As", "As", "In", "As", "As", "As", "Ta", "Ta", "Ta", "Ta", "Ta", "Ta", "Ta", "Ta", "Ta", "Ga", "Ta", "Ta", "Ta", "Ta", "Ta", "B", "B", "B", "B", "B", "B", "B", "B", "B", "B", "Ta", "Ta", "Ta", "Ta", "Ta", "Ta", "Ta", "Ta", "Ta", "Ta", "Ta", "Ta", "Ta", "Ta", "Ta", "Ta", "Ta", "Ta", "Ta", "Ta", "B", "B", "B", "B", "B", "B", "B", "B", "B", "B", "Ta", "Ta", "Ta", "Ta", "Ta", "Ta", "Ta", "Ta", "Ta", "Ta", "Ta", "Ta", "Ta", "Ta", "Ta"], "cartesian_positions_angstrom": [[-6.216, -9.794, -15.096], [-10.33, -7.448, -15.035], [-2.011, -2.661, -15.018], [-6.149, -0.336, -15.003], [-6.181, -5.047, -14.979], [-4.107, -8.408, -14.452], [-12.426, -11.242, -14.448], [-4.134, -3.621, -14.409], [-4.149, -6.513, -14.321], [-8.336, -6.07, -14.346], [-8.316, -8.827, -14.321], [-8.294, -10.786, -14.31], [-8.319, -4.043, -14.313], [-8.276, -1.291, -14.295], [-4.142, -1.738, -14.296], [-2.184, -5.066, -13.697], [-6.364, -7.404, -13.594], [-10.451, -9.795, -13.646], [-2.105, -0.323, -13.587], [-6.299, -2.674, -13.478], [-4.748, -9.682, -12.785], [-4.776, -0.356, -12.351], [-9.17, -7.477, -12.431], [-7.584, -5.084, -12.382], [-9.006, -2.653, -12.344], [-7.415, -9.752, -12.339], [-7.578, -0.183, -12.286], [-3.458, -2.877, -12.319], [-4.356, -5.998, -11.964], [-10.06, -5.081, -11.156], [-5.58, -3.939, -11.206], [-9.798, -10.021, -11.158], [-6.822, -7.261, -11.001], [-2.221, -0.145, -10.964], [-8.275, -1.11, -9.779], [-4.138, -1.17, -9.6], [-4.344, -7.295, -9.557], [-8.109, -7.493, -8.93], [-6.198, -9.44, -9.511], [-2.072, -2.932, -9.43], [-10.459, -8.615, -9.068], [-6.28, -2.717, -9.024], [-4.17, -5.994, -7.364], [-8.288, -0.053, -7.288], [-4.133, -0.001, -7.292], [-8.302, -5.829, -7.187], [-2.099, -4.521, -7.338], [-10.397, -10.515, -7.271], [-6.176, -10.564, -7.211], [-6.204, -4.563, -7.218], [-8.308, -7.283, -5.193], [-10.385, -8.88, -5.193], [-4.154, -7.283, -5.193], [-6.231, -8.88, -5.193], [-4.154, -1.363, -5.193], [-6.231, -2.96, -5.193], [-8.308, -1.363, -5.193], [-2.077, -2.96, -5.193], [-8.308, -5.92, -3.116], [-10.385, -10.478, -3.116], [-4.154, -5.92, -3.116], [-6.231, -10.478, -3.116], [-4.154, 0.0, -3.116], [-6.231, -4.557, -3.116], [-8.308, 0.0, -3.116], [-2.077, -4.557, -3.116], [-8.308, -7.283, -1.038], [-10.385, -8.88, -1.038], [-4.154, -7.283, -1.038], [-6.231, -8.88, -1.038], [-4.154, -1.363, -1.038], [-6.231, -2.96, -1.038], [-8.308, -1.363, -1.038], [-2.077, -2.96, -1.038], [-8.308, -5.92, 1.038], [-10.385, -10.478, 1.038], [-4.154, -5.92, 1.038], [-6.231, -10.478, 1.038], [-4.154, 0.0, 1.038], [-6.231, -4.557, 1.038], [-8.308, 0.0, 1.038], [-2.077, -4.557, 1.038], [-8.308, -7.283, 3.116], [-10.385, -8.88, 3.116], [-4.154, -7.283, 3.116], [-6.231, -8.88, 3.116], [-4.154, -1.363, 3.116], [-6.231, -2.96, 3.116], [-8.308, -1.363, 3.116], [-2.077, -2.96, 3.116], [-8.308, -5.92, 5.193], [-10.385, -10.478, 5.193], [-4.154, -5.92, 5.193], [-6.231, -10.478, 5.193], [-4.154, 0.0, 5.193], [-6.231, -4.557, 5.193], [-8.308, 0.0, 5.193], [-2.077, -4.557, 5.193], [-4.159, -7.478, 7.033], [-8.289, -1.359, 7.236], [-8.334, -7.278, 7.248], [-4.136, -1.264, 7.337], [-6.203, -2.93, 7.288], [-6.322, -8.925, 7.307], [-2.056, -2.935, 7.301], [-10.333, -8.981, 7.363], [-4.068, -5.844, 8.731], [-8.313, -11.556, 9.348], [-8.279, -6.071, 9.376], [-8.42, -0.241, 9.692], [-2.106, -4.616, 9.533], [-6.106, -4.625, 9.546], [-6.121, -10.213, 9.638], [-10.576, -10.344, 9.696], [-8.166, -3.14, 10.418], [-3.949, -7.088, 10.746], [-8.165, -8.286, 10.712], [-3.685, -1.693, 10.842], [-9.728, -6.312, 11.9], [-5.594, -8.725, 11.934], [-5.505, -3.773, 12.037], [-6.901, -6.226, 12.039], [-9.678, -11.247, 12.062], [-11.002, -8.84, 12.087], [-2.773, -3.898, 12.11], [-6.983, -11.131, 12.117], [-1.334, -1.547, 12.156], [-6.938, -1.567, 12.549], [-4.24, -11.08, 13.256], [-4.254, -6.275, 13.24], [-8.394, -3.928, 13.268], [-8.395, -8.731, 13.276], [-4.284, -1.586, 13.401], [-10.409, -7.274, 13.962], [-6.254, -7.732, 13.969], [-2.098, -5.375, 13.975], [-6.249, -4.874, 14.018], [-6.255, -9.663, 13.995], [-10.402, -10.16, 14.056], [-2.129, -2.551, 14.097], [-2.136, -0.616, 14.104], [-6.24, -3.031, 14.172], [-6.24, -0.151, 14.197], [-8.26, -6.317, 14.638], [-4.112, -8.697, 14.65], [-4.111, -3.96, 14.75], [-8.262, -11.062, 14.766], [-8.348, -1.581, 14.836], [-2.814, -1.584, 16.199], [-6.968, -3.973, 16.178], [-2.807, -6.329, 16.112], [-6.958, -8.688, 16.122], [-11.123, -11.045, 16.2], [-5.565, -11.046, 16.042], [-5.583, -1.589, 16.071], [-9.722, -3.967, 16.029], [-5.561, -6.335, 16.002], [-9.719, -8.682, 16.012], [-8.407, -1.579, 17.515], [-4.25, -3.968, 17.485], [-8.4, -6.336, 17.437], [-4.242, -8.687, 17.446], [-8.403, -11.047, 17.498], [-2.1, -0.172, 18.172], [-6.263, -2.558, 18.171], [-2.104, -4.944, 18.147], [-6.253, -7.306, 18.131], [-10.41, -9.64, 18.154], [-2.105, -3.003, 18.16], [-6.254, -5.388, 18.135], [-10.41, -7.715, 18.138], [-6.254, -10.074, 18.162], [-6.263, -0.616, 18.18], [-4.138, -1.588, 18.856], [-8.285, -3.978, 18.826], [-4.132, -6.337, 18.839], [-8.288, -8.678, 18.84], [-4.134, -11.037, 18.874], [-2.825, -3.965, 20.233], [-6.983, -6.345, 20.207], [-11.146, -8.666, 20.224], [-6.998, -11.044, 20.23], [-6.999, -1.593, 20.243], [-1.438, -1.577, 20.238], [-5.585, -3.978, 20.187], [-9.734, -6.319, 20.229], [-5.573, -8.698, 20.247], [-9.759, -11.048, 20.235]]}, "structure_relaxed_in_r2scan": {"lattice_angstrom": [[-8.308, 0.0, 0.0], [-4.154, -11.84, 0.0], [6.182, 5.862, 36.624]], "species": ["Ta", "Ta", "Ta", "Ta", "Ta", "B", "B", "B", "B", "B", "B", "B", "B", "B", "B", "Ta", "Ta", "Ta", "Ta", "Ta", "As", "Ta", "Ta", "Ta", "Ta", "Ta", "Ta", "Ta", "Ta", "As", "As", "As", "Ga", "Ga", "As", "As", "As", "As", "In", "In", "In", "In", "Ga", "Ga", "Ga", "Ga", "As", "As", "As", "As", "As", "In", "As", "In", "As", "In", "As", "In", "Ga", "As", "Ga", "As", "Ga", "As", "Ga", "As", "As", "In", "As", "In", "As", "In", "As", "In", "Ga", "As", "Ga", "As", "Ga", "As", "Ga", "As", "As", "In", "As", "In", "As", "In", "As", "In", "Ga", "As", "Ga", "As", "Ga", "As", "Ga", "As", "As", "As", "As", "As", "In", "In", "In", "In", "Ga", "Ga", "Ga", "In", "As", "As", "As", "As", "In", "As", "As", "As", "Ta", "Ta", "Ta", "Ta", "Ta", "Ta", "Ta", "Ta", "Ta", "Ga", "Ta", "Ta", "Ta", "Ta", "Ta", "B", "B", "B", "B", "B", "B", "B", "B", "B", "B", "Ta", "Ta", "Ta", "Ta", "Ta", "Ta", "Ta", "Ta", "Ta", "Ta", "Ta", "Ta", "Ta", "Ta", "Ta", "Ta", "Ta", "Ta", "Ta", "Ta", "B", "B", "B", "B", "B", "B", "B", "B", "B", "B", "Ta", "Ta", "Ta", "Ta", "Ta", "Ta", "Ta", "Ta", "Ta", "Ta", "Ta", "Ta", "Ta", "Ta", "Ta"], "cartesian_positions_angstrom": [[-6.195, -9.817, -15.07], [-10.282, -7.458, -15.023], [-1.987, -2.699, -15.02], [-6.14, -0.345, -14.999], [-6.162, -5.067, -14.982], [-4.054, -8.469, -14.48], [-12.394, -11.236, -14.458], [-4.087, -3.68, -14.407], [-4.109, -6.496, -14.33], [-8.286, -6.153, -14.343], [-8.279, -8.786, -14.32], [-8.269, -10.874, -14.314], [-8.278, -4.001, -14.313], [-8.246, -1.337, -14.296], [-4.106, -1.694, -14.304], [-2.104, -5.089, -13.712], [-6.286, -7.436, -13.631], [-10.395, -9.814, -13.667], [-2.066, -0.351, -13.616], [-6.246, -2.684, -13.506], [-4.712, -9.64, -12.736], [-4.742, -0.397, -12.324], [-9.115, -7.504, -12.402], [-7.525, -5.104, -12.398], [-8.978, -2.664, -12.337], [-7.396, -9.798, -12.336], [-7.594, -0.168, -12.284], [-3.434, -2.889, -12.334], [-4.303, -5.982, -11.988], [-9.969, -5.115, -11.163], [-5.563, -3.93, -11.238], [-9.791, -10.039, -11.177], [-6.691, -7.306, -11.04], [-2.164, -0.223, -11.012], [-8.265, -1.103, -9.747], [-4.146, -1.168, -9.562], [-4.357, -7.27, -9.557], [-8.181, -7.446, -9.042], [-6.282, -9.477, -9.511], [-2.074, -2.934, -9.46], [-10.5, -8.66, -9.105], [-6.263, -2.752, -9.036], [-4.185, -5.984, -7.379], [-8.28, -0.058, -7.305], [-4.123, -0.012, -7.299], [-8.337, -5.856, -7.229], [-2.114, -4.512, -7.339], [-10.39, -10.515, -7.258], [-6.177, -10.571, -7.197], [-6.236, -4.583, -7.207], [-8.308, -7.283, -5.193], [-10.385, -8.88, -5.193], [-4.154, -7.283, -5.193], [-6.231, -8.88, -5.193], [-4.154, -1.363, -5.193], [-6.231, -2.96, -5.193], [-8.308, -1.363, -5.193], [-2.077, -2.96, -5.193], [-8.308, -5.92, -3.116], [-10.385, -10.478, -3.116], [-4.154, -5.92, -3.116], [-6.231, -10.478, -3.116], [-4.154, 0.0, -3.116], [-6.231, -4.557, -3.116], [-8.308, 0.0, -3.116], [-2.077, -4.557, -3.116], [-8.308, -7.283, -1.038], [-10.385, -8.88, -1.038], [-4.154, -7.283, -1.038], [-6.231, -8.88, -1.038], [-4.154, -1.363, -1.038], [-6.231, -2.96, -1.038], [-8.308, -1.363, -1.038], [-2.077, -2.96, -1.038], [-8.308, -5.92, 1.038], [-10.385, -10.478, 1.038], [-4.154, -5.92, 1.038], [-6.231, -10.478, 1.038], [-4.154, 0.0, 1.038], [-6.231, -4.557, 1.038], [-8.308, 0.0, 1.038], [-2.077, -4.557, 1.038], [-8.308, -7.283, 3.116], [-10.385, -8.88, 3.116], [-4.154, -7.283, 3.116], [-6.231, -8.88, 3.116], [-4.154, -1.363, 3.116], [-6.231, -2.96, 3.116], [-8.308, -1.363, 3.116], [-2.077, -2.96, 3.116], [-8.308, -5.92, 5.193], [-10.385, -10.478, 5.193], [-4.154, -5.92, 5.193], [-6.231, -10.478, 5.193], [-4.154, 0.0, 5.193], [-6.231, -4.557, 5.193], [-8.308, 0.0, 5.193], [-2.077, -4.557, 5.193], [-4.168, -7.474, 7.029], [-8.285, -1.349, 7.236], [-8.342, -7.284, 7.249], [-4.132, -1.24, 7.355], [-6.202, -2.917, 7.286], [-6.327, -8.928, 7.313], [-2.054, -2.92, 7.306], [-10.341, -8.983, 7.369], [-4.054, -5.877, 8.781], [-8.281, -11.516, 9.41], [-8.288, -6.109, 9.398], [-8.424, -0.242, 9.724], [-2.096, -4.604, 9.496], [-6.137, -4.622, 9.514], [-6.097, -10.192, 9.622], [-10.557, -10.314, 9.688], [-8.16, -3.174, 10.462], [-3.989, -7.061, 10.816], [-8.181, -8.293, 10.736], [-3.689, -1.706, 10.87], [-9.727, -6.305, 11.969], [-5.589, -8.741, 11.991], [-5.518, -3.784, 12.054], [-6.884, -6.223, 12.069], [-9.688, -11.256, 12.078], [-10.984, -8.841, 12.078], [-2.761, -3.929, 12.115], [-6.965, -11.124, 12.124], [-1.307, -1.553, 12.179], [-6.938, -1.577, 12.564], [-4.218, -11.079, 13.282], [-4.222, -6.265, 13.302], [-8.364, -3.936, 13.309], [-8.367, -8.747, 13.306], [-4.235, -1.602, 13.437], [-10.397, -7.325, 14.001], [-6.237, -7.677, 14.002], [-2.088, -5.307, 14.027], [-6.221, -4.914, 14.05], [-6.246, -9.732, 14.035], [-10.374, -10.12, 14.07], [-2.112, -2.609, 14.118], [-2.121, -0.568, 14.118], [-6.202, -3.006, 14.192], [-6.198, -0.175, 14.218], [-8.266, -6.321, 14.676], [-4.116, -8.704, 14.677], [-4.098, -3.973, 14.788], [-8.256, -11.058, 14.789], [-8.345, -1.582, 14.862], [-2.788, -1.59, 16.195], [-6.939, -3.976, 16.188], [-2.776, -6.334, 16.13], [-6.936, -8.688, 16.128], [-11.097, -11.043, 16.202], [-5.548, -11.049, 16.082], [-5.552, -1.589, 16.115], [-9.7, -3.97, 16.075], [-5.548, -6.338, 16.04], [-9.705, -8.691, 16.043], [-8.365, -1.584, 17.534], [-4.208, -3.965, 17.51], [-8.358, -6.339, 17.466], [-4.203, -8.69, 17.476], [-8.359, -11.054, 17.515], [-2.084, -0.237, 18.187], [-6.246, -2.63, 18.18], [-2.085, -5.016, 18.165], [-6.234, -7.374, 18.143], [-10.395, -9.702, 18.169], [-2.087, -2.94, 18.18], [-6.238, -5.331, 18.15], [-10.394, -7.661, 18.154], [-6.237, -9.999, 18.172], [-6.246, -0.537, 18.188], [-4.142, -1.588, 18.873], [-8.281, -3.979, 18.842], [-4.128, -6.338, 18.845], [-8.287, -8.683, 18.846], [-4.13, -11.04, 18.879], [-2.788, -3.965, 20.244], [-6.945, -6.351, 20.199], [-11.103, -8.671, 20.223], [-6.949, -11.044, 20.236], [-6.96, -1.582, 20.222], [-1.404, -1.581, 20.241], [-5.56, -3.974, 20.187], [-9.704, -6.327, 20.229], [-5.547, -8.697, 20.242], [-9.718, -11.054, 20.237]]}}], "notes_on_the_results": {"notes": ["in cell 1 the two interfaces together are rich in the semiconductor's anions, as the search could choose among a face's endings and add atoms; a real contact with fewer to draw on could have another barrier", "the chemical potentials given are in the middle of the range that the two crystals allow; the search could add or remove atoms at those, as if from a reservoir, and the interface energy includes what that gained; had the two crystals been their only source, with pure elements left over, the same cells would give about 1.8 J/m², or less if those elements reacted in turn", "at electron barriers under 0.17 eV the Fermi level is inside r²SCAN's own conduction band, whose electrons may hold the barrier up", "the calculated gap is 0.2 to 0.4 eV narrower than the measured one"]}, "run_times": ["structure search with the learned potential PET-MAD, 5 runs (188 to 209 atoms): 831 to 1,115 s each on 16 vCPUs (AMD EPYC).", "r²SCAN relaxation in our DFT code, 2 runs (195 to 209 atoms): 458 to 578 s each on 60 vCPUs (AMD EPYC).", "r²SCAN single point in our DFT code (195 atoms): 407 s on 60 vCPUs (AMD EPYC).", "r²SCAN single point in our DFT code, 2 runs (188 to 209 atoms): 154 to 202 s each on 60 vCPUs (AMD EPYC).", "r²SCAN relaxation in our DFT code (188 atoms): 800 s on 16 vCPUs (Intel Xeon)."]}